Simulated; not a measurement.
{"what": "the Cl 2p, Si 2p and O 1s XPS lines at a defect", "defect": "a dangling bond on Si, backed by three O", "passivant": "Cl", "place": "3.1 Å into the amorphous SiO₂ from interface 1, Si(001) under SiO₂", "stack": "SiO₂ on Si(001)", "series": ["XPS lines: one dangling bond's passivants (at H139, a dangling bond on Si, backed by three O) in a stack of SiO₂ on Si(001), by the passivant", "XPS lines: Cl on the dangling bonds in a stack of SiO₂ on Si(001)"], "model": "The clean cell has 258 atoms and is 12.2 × 12.2 Å in the plane. It repeats 18 Å of Si and 12 Å of amorphous SiO₂, with no vacuum. In the plane the Si has r²SCAN's lattice constant (a = 5.444 Å). The film is one small, fully bonded network of about 2.3 g/cm³, which stands in for the glass. The channel's atoms with one, two and three bonds to O number 2, 6 and 2 at interface 1, and 4, 5 and 2 at interface 2. The cell is one of 48 networks that were annealed by switching bonds under a model of springs, with six H atoms on chosen sorts of site. The learned potential PET-MAD relaxed the lowest, and r²SCAN chose among eight for a low energy, a clean gap, a small field in the channel and a usual density. The cell was aged until 47 anneals and pushes with PET-MAD proposed nothing that r²SCAN put 0.01 eV lower. r²SCAN then relaxed its atoms and its period. A real interface has many local structures, and this is only one.", "method": "XPS binding energies by ΔSCF in VASP 6.6.1, with plane waves to 420 eV and PAW potentials, in the screened hybrid HSE06, the meta-GGA r²SCAN and the GGA PBEsol, each self-consistent. A binding energy is the total energy with one core electron taken from one atom, less the ground state's, with the atoms held. The valence electrons relax about the hole. The hole is spherical and has no spin, and the other core electrons are frozen, so there are no multiplets, spin–orbit splittings, satellites or widths. The structures were relaxed beforehand in our DFT code's HSE06. The runs have the one k-point (¼, ¼, ¼). The electron leaves the cell, and the hole's periodic images are removed by this study's own solution of Komsa and Pasquarello's model, with the layers' calculated optical permittivities. That leaves a lone hole at its nearest interface, with the thick layer on each side going on for ever, and with any layer of under 8.5 Å between them as it is. No layer has free carriers. The defect has the lowest form that a search found near its site, from starts that were built by rule or proposed by learned potentials. It's named as it was built, and its bonds show what it became. Only a few of the added and near atoms have a hole. Most near ones were picked for a bond to an added atom or for the largest change of their potential in our DFT code, so they aren't typical. Each charge has the spin that a search for lower electronic states found in our DFT code, and keeps it with the hole. Of the charges that stayed at the defect, those given are up to three that HSE06 has lowest as the Fermi level crosses the gap of Si, with the one at its top, and the neutral one of a bare O vacancy. None under −4 was tried, and those over +4 only for some impurities and added protons. The defect's own images are removed by that model too, with static permittivities, and its cell is lined up with the clean stack at the far atoms. The PAW files are Cl_GW, H, O and Si_GW. VASP's warning from BRMIX comes once, as a charged cell's run starts from neutral atoms' densities, and is harmless there. Where mixing didn't settle, a run went on by direct minimisation, and any error from FEXCP is that first try's.", "known_errors": "Against measurements, this study's HSE06 values (r²SCAN's at metals) were off on average by 0.32 eV (28.4%) in 55 shifts of atoms at interfaces or defects (with the right sign in 50 of the 51 of 0.3 eV or more), 0.33 eV (12.1%) in 16 shifts between layers (with the right sign in 16 of the 16 of 0.3 eV or more) and 0.42 eV (42% of a typical shift of 1 eV) in 38 lines counted from another element's or from a metal's Fermi level. Our marks are 25% with nine right signs in ten for each of the first two groups, and 0.5 eV for the third. By those, the first misses. Without GeO₂'s values, whose miss led us to change Ge's PAW file, the first group was 0.29 eV (26.6%) off, and the first misses. 49 more measured values have no calculated one. A measured peak's assignment to a bonding is itself often inferred, and some were measured on another shell, as Ga's and Ge's 3d. Of the shifts in the first two groups, Si's 36 were 0.20 eV (10.8%) off; O's 12 were 0.50 eV (32.1%) off. As a test of the frozen core, HSE06's shifts between gas molecules were set against all-electron ΔSCF in PySCF: Cl 2p was, on average over 2 shifts, 0.04 eV (4%) too large; Si 2p was, on average over 5 shifts, 0.26 eV (12%) too large; O 1s was, on average over 15 shifts, 0.02 eV (1%) off. In r²SCAN, a cell of twice the area moved six shifts in three clean stacks by up to 0.04 eV (4% of a shift of 1 eV), and a 4 × 4 mesh of k-points by up to 0.01. A shift between two layers includes this model's interface dipole. Its error can only be judged from the band offsets, which have the functional's own error too. In our DFT code's HSE06 its barrier for holes from Si into amorphous SiO₂, as a mean over its interfaces, is 0.74 eV (17%) under the median of 4 laboratories' measurements. Over this study's defects the size checks average 0.02, 0.03 and 0.07 eV at charges 0, ±1 and ±2 (about 9, 3 and 6% of the initial-state changes), though far-reaching forms have none. At ±3 and ±4, where few have one, the correction for the defect's images averages 0.4 eV (25%). No higher charge has one, so those are the least sure. ", "conventions": "A shift is positive where the binding energy is higher, and counts from a layer's mean line in the clean stack: Si 2p from that of the Si and O 1s from that of the amorphous SiO₂. A mean line is that of the layer's regular inner atoms, with their mean initial state and the mean screening of up to three of them. A shift's initial-state part is that of the core's Kohn–Sham level in the ground state, and its final-state part is the rest, which comes from how the hole is screened. Each binding energy is calculated as a difference from the same line in a gas, and put on an absolute scale by the measured Cl 2p₃/₂ at 207.22 eV in HCl (as given in Jolly, Lawrence Berkeley Laboratory report LBL-2565, 1974, on an old scale that is probably about 0.2 eV low), Si 2p at 107.3 eV in SiH₄ (as given in Ozaki, arXiv:1607.05544, 2016) and O 1s at 539.9 eV in H₂O (as given in Huang, J. Chem. Theory Comput., 20, 7990, 2024). A shift uses no measured value. The valence edge of Si is its bulk's, at the layer's middle in the clean stack, in each functional's own bands, and a crystal's includes spin–orbit coupling. Its distance from this cell's last filled level is our DFT code's, with r²SCAN's for PBEsol. A measurement from the Fermi level is higher by that level's height over the edge. An IAO charge is an atom's charge in our DFT code's intrinsic atomic orbitals, in HSE06, without the hole. Atoms keep their numbers in the clean stack. A depth counts from the plane that divides two layers, which an interface's own atoms can lie on either side of. Both interfaces are Si(001) under SiO₂. Added atoms follow the last. A change is an atom's binding energy with the defect, less its own in the clean stack. Places in Å count from the defect's centre, with z across the layers.", "mean_lines_of_the_clean_stack": [{"line": "Si 2p", "layer": "Si", "inner_atoms": 90, "of_which_a_hole_counts_in_the_mean": 1, "shift_eV": "the zero", "Si 2p binding energy from the valence edge of Si, eV": {"HSE06": 99.15, "r²SCAN": 99.29, "PBEsol": 99.62}, "standard_deviation_of_their_initial_state_shifts_in_PBEsol_eV": 0.07, "slope_of_the_layer's_initial_state_shifts_along_z_in_PBEsol_eV_per_nm": 0.03, "part of the line that is screening by the other layers, in the continuum model, eV": 0.02}, {"line": "Si 2p", "layer": "amorphous SiO₂", "inner_atoms": 23, "of_which_a_hole_counts_in_the_mean": 3, "shift_eV": {"HSE06": 4.09, "r²SCAN": 4.21, "PBEsol": 3.82}, "Si 2p binding energy from the valence edge of Si, eV": {"HSE06": 103.24, "r²SCAN": 103.5, "PBEsol": 103.43}, "standard_deviation_of_their_initial_state_shifts_in_PBEsol_eV": 0.13, "slope_of_the_layer's_initial_state_shifts_along_z_in_PBEsol_eV_per_nm": 0.11, "part of the line that is screening by the other layers, in the continuum model, eV": -0.22}, {"line": "O 1s", "layer": "amorphous SiO₂", "inner_atoms": 42, "of_which_a_hole_counts_in_the_mean": 3, "shift_eV": "the zero", "O 1s binding energy from the valence edge of Si, eV": {"HSE06": 532.3, "r²SCAN": 532.63, "PBEsol": 532.79}, "standard_deviation_of_their_initial_state_shifts_in_PBEsol_eV": 0.1, "slope_of_the_layer's_initial_state_shifts_along_z_in_PBEsol_eV_per_nm": 0.11, "part of the line that is screening by the other layers, in the continuum model, eV": -0.22}], "the_same_atoms_in_the_clean_stack": [{"atom": "Si138", "place": "3.1 Å into the amorphous SiO₂ from interface 1", "bonds_angstrom": {"H139": 1.46, "O241": 1.616, "O177": 1.62, "O176": 1.642}, "iao_charge": 1.56, "Si 2p shift, eV": {"HSE06": 3.31, "r²SCAN": 3.43, "PBEsol": 3.08}, "parts_of_PBEsol's_shift_eV": {"initial_state": 0.91, "final_state": 2.17}}, {"atom": "O176", "place": "1.9 Å into the amorphous SiO₂ from interface 1", "bonds_angstrom": {"Si148": 1.635, "Si138": 1.642}, "bond_angles_degrees": [136], "iao_charge": -0.92, "O 1s shift, eV": {"HSE06": -0.65, "r²SCAN": -0.65, "PBEsol": -0.66}, "parts_of_PBEsol's_shift_eV": {"initial_state": -0.01, "final_state": -0.65}}], "with_the_defect": [{"charge": "0", "net_spin_moment_mu_B": 0, "Fermi levels at which our DFT code's HSE06 has it lowest of the charges that stayed at the defect, in eV over the valence edge of Si where that layer comes nearest, in a gap of 1.13 eV": [0.0, 1.13], "place": "2.9 Å into the amorphous SiO₂ from interface 1", "new_bonds_angstrom": {"Si138–Cl259": 2.03}, "atoms_with_a_hole": [{"atom": "Cl259", "which": "added", "place": "2.7 Å into the amorphous SiO₂ from interface 1", "bonds_angstrom": {"Si138": 2.034}, "iao_charge": -0.28, "Cl 2p₃/₂ binding energy from the valence edge of Si, eV": {"HSE06": 199.76, "r²SCAN": 200.05, "PBEsol": 200.19}}, {"atom": "Si138", "which": "bonded to the added Cl", "place": "3.2 Å into the amorphous SiO₂ from interface 1", "bonds_angstrom": {"O241": 1.599, "O177": 1.605, "O176": 1.623, "Cl259": 2.034}, "iao_charge": 1.67, "Si 2p shift, eV": {"HSE06": 4.18, "r²SCAN": 4.28, "PBEsol": 3.87}, "parts_of_PBEsol's_shift_eV": {"initial_state": 1.86, "final_state": 2.01}, "change_eV": {"HSE06": 0.87, "r²SCAN": 0.86, "PBEsol": 0.79}, "parts_of_PBEsol's_change_eV": {"initial_state": 0.95, "final_state": -0.16}}, {"atom": "O176", "which": "2.2 Å from the defect's centre", "place": "1.9 Å into the amorphous SiO₂ from interface 1", "bonds_angstrom": {"Si138": 1.623, "Si148": 1.649}, "bond_angles_degrees": [137], "iao_charge": -0.91, "O 1s shift, eV": {"HSE06": -0.33, "r²SCAN": -0.34, "PBEsol": -0.36}, "parts_of_PBEsol's_shift_eV": {"initial_state": 0.29, "final_state": -0.65}, "change_eV": {"HSE06": 0.32, "r²SCAN": 0.32, "PBEsol": 0.3}, "parts_of_PBEsol's_change_eV": {"initial_state": 0.3, "final_state": 0.0}}], "near_atoms_angstrom": {"Cl259": [-0.94, -0.29, -0.25], "Si138": [0.94, 0.29, 0.24], "O241": [1.68, -0.99, 0.85], "O177": [0.82, 1.44, 1.37], "O176": [1.7, 0.89, -1.06], "H141": [-0.69, -2.37, 0.72], "O140": [-0.71, -3.24, 1.12], "O256": [-1.29, 1.87, -2.72], "Si148": [2.03, 2.39, -1.67], "O247": [-1.78, 3.05, -0.45], "O182": [-0.22, -0.27, -3.58], "O207": [0.64, 3.25, -1.64], "Si167": [2.7, -1.88, 1.73], "Si157": [1.81, 2.22, 2.38], "Si166": [-0.97, 3.17, -1.84], "O183": [0.53, -2.68, -2.74], "O208": [3.32, 2.14, 1.79], "O232": [3.07, 3.13, -0.67], "O253": [4.19, -1.32, 1.44]}, "PBEsol's initial-state changes of the near atoms' lines, with no hole, eV": {"Si138 2p": 0.95, "O241 1s": 0.26, "O177 1s": 0.26, "O176 1s": 0.3, "O140 1s": 0.05, "O256 1s": 0.0, "Si148 2p": 0.14, "O247 1s": 0.01, "O182 1s": -0.01, "O207 1s": 0.05, "Si167 2p": 0.07, "Si157 2p": 0.11, "Si166 2p": 0.01, "O183 1s": -0.09, "O208 1s": 0.08, "O232 1s": 0.08, "O253 1s": 0.05}}], "agreement_of_the_functionals_on_the_changes": {"margin": 0.1, "all methods": {"on_each_atom's_sign": {"agree": 2, "disagree": 0}, "on_each_pair's_order": {"agree": 1, "disagree": 0}}, "r²SCAN against HSE06": {"on_each_atom's_sign": {"agree": 2, "disagree": 0}, "on_each_pair's_order": {"agree": 1, "disagree": 0}, "mean_difference": -0.005, "mean_absolute_difference_as_percent_of_the_mean_size": 0.8, "mean_absolute_difference_in_changes_between_atoms_as_percent_of_their_mean_size": 1.8}, "PBEsol against HSE06": {"on_each_atom's_sign": {"agree": 2, "disagree": 0}, "on_each_pair's_order": {"agree": 1, "disagree": 0}, "mean_difference": -0.05, "mean_absolute_difference_as_percent_of_the_mean_size": 8.4, "mean_absolute_difference_in_changes_between_atoms_as_percent_of_their_mean_size": 10.9}}, "median minutes for one hole on 32 CPUs, with each functional starting from the last one's orbitals": {"PBEsol": 4.7, "r²SCAN": 5.8, "HSE06": 21.1}, "run_times": ["single points of the ground state in VASP, in PBEsol, then r²SCAN, then HSE06, 2 runs (258 atoms): 2,171 to 2,310 s each on 32 vCPUs (Intel Xeon).", "single points with a core hole in VASP, in PBEsol, then r²SCAN, then HSE06, 12 runs (258 atoms): 1,542 to 2,900 s each on 32 vCPUs (AMD EPYC, Intel Xeon)."]}